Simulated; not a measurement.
{"formula": "Cs2Ce2PuS6", "space_group": "C2/m", "property": "magnetic ground state among collinear orders", "method": {"name": "r²SCAN+rVV10", "program": "dft", "known_error": "On compounds of Ce, Yb and the actinides in our tests, it told rightly whether a magnet has a net moment or is an antiferromagnet in 29 of 41, and gave moments to 30 of 43 that have no magnetic order."}, "notes": ["The moments are spins alone, and a site's is that within a sphere whose radius is about 0.4 of its atom's shortest bond.", "A label such as S1 counts that element's sites, in the structure's order.", "The values with spin–orbit coupling rest on a further run, with no atom moved and the spins started along c. All the others leave it out. A small change in Ce's spin doesn't show that the coupling matters little.", "The polarisation is averaged over about 0.1 eV.", "r²SCAN leaves the 4f electron of trivalent Ce at the Fermi level, which can make an insulator a metal. A partly filled 4f shell has several states in r²SCAN, and a calculation can end in one that is up to 0.1 eV per atom above the lowest.", "A partly filled 5f shell has several states in r²SCAN, and a calculation can end in one that is up to 0.1 eV per atom above the lowest, with another gap and another ranking of the magnetic orders.", "The moments on plutonium are the spins alone, without the orbital moment, which opposes the spin and is usually as large or larger. The real moments on plutonium, and their order, may be quite different, or they may vanish. With five 5f electrons plutonium's real moment is about 1 μB at most, and with six it is zero, so a larger spin here doesn't mean a larger real moment.", "r²SCAN+rVV10 can give a metal moments that are too large, or that the real one lacks, and can choose the wrong order.", "The moment on Ce is the spin alone, without the orbital moment, which opposes the spin and is usually larger."], "caution": "Some of these results are doubtful; see the notes after them.", "values": {"magnetic_order": "ferromagnetic", "kind_of_order_is_decided_in_this_method": false, "net_moment_μB_per_formula_unit": 6.0, "magnetisation_T": 0.19, "site_moments_μB": {"Ce": 0.64, "Pu": 4.61, "S1": -0.05, "S2": -0.05}, "spin_polarisation_at_fermi_level_percent": 100, "whole_band_gap_of_the_insulating_spin_eV": 2.68, "with_spin_orbit": {"sizes_of_spin_moments_μB": {"Ce": 0.66, "Pu": 4.36}, "net_spin_moment_μB_per_formula_unit": 5.82}, "without_it_on_the_same_k_points": {"sizes_of_spin_moments_μB": {"Ce": 0.64, "Pu": 4.61}, "net_spin_moment_μB_per_formula_unit": 6.0}, "list_of_orders": [{"order": "spins opposed in none of the Pu–Pu pairs at 7.16 Å, none at 7.18 Å, none of the Ce–Pu pairs at 4.15 Å and all at 8.46 Å", "energy_meV_per_magnetic_atom": -0.1}, {"order": "parallel spins", "energy_meV_per_magnetic_atom": 0}, {"order": "spins opposed in all of the Pu–Pu pairs at 7.16 Å, half at 7.18 Å, none of the Ce–Pu pairs at 4.15 Å and half at 8.46 Å", "energy_meV_per_magnetic_atom": 3.3}, {"order": "Ce opposed to Pu (spins opposed in none of the Pu–Pu pairs at 7.16 Å, none at 7.18 Å, all of the Ce–Pu pairs at 4.15 Å and all at 8.46 Å)", "energy_meV_per_magnetic_atom": 13.8}]}, "structure": {"cell": {"a": 7.16, "b": 12.441, "c": 8.462, "beta": 106.45}, "sites": [["Cs", "4g", 0, 0.1667, 0], ["Ce", "4h", 0, 0.3339, 0.5], ["Pu", "2c", 0, 0, 0.5], ["S", "4i", 0.2707, 0, 0.3212], ["S", "8j", 0.2244, 0.1674, 0.6788]], "relaxed_in": "r²SCAN+rVV10", "starting_structure": "a calculated one from the Alexandria database"}, "ground_state": {"method": "r²SCAN+rVV10", "program": "dft", "energy_above_hull_meV_per_atom": 12}, "notes_on_the_results": {"notes": ["By their coarse meshes of k-points, the list's energies can be several meV off.", "The magnetic order is undecided, since the lowest states are too close to rank with confidence. The values are for one of them.", "This is the lowest state found from 12 collinear starts. The list's distances and energies, per Ce or Pu atom, are from rougher runs with fewer k-points, on the structure relaxed from parallel spins. With the two compared states relaxed and with the full k-points, none of them lies lower. The list leaves out further states, from +6.6 up.", "The ground state's Fermi level lies less than 0.1 eV below a gap of about 0.6 eV, with 1 hole between them for every 11 atoms. It is a half-metal, with its gap in the minority spin. r²SCAN puts the filled 5f levels of plutonium too high and the empty ones too low, which can close a gap, and then makes its magnetic order and spin polarisation unreliable."]}}